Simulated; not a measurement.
{"formula": "Ge3(PO4)F3", "space_group": "P1", "property": "electronic permittivity and Born charges", "method": {"name": "HSE06 perturbation theory, with the ions held, on the structure from r²SCAN", "program": "dft", "known_error": "In our tests of HSE06 on 19 crystals without moments, the electronic permittivity was typically 2% from the measured one, and at worst 35% too low."}, "notes": ["The indices and the reflectance, at normal incidence, hold well below the gap and above the vibrations, and the polarisability is by Clausius and Mossotti's relation. A single permittivity is a mean over directions, and the single index and the reflectance follow from the mean electronic permittivity. The principal indices are listed lowest first, and the birefringence is their spread.", "Tensors have x along a and y in the plane of a and b, and a Born tensor is that of the atom at its site's listed position, with a row for each direction of the field. An element's sites are numbered in the structure's order.", "The structure's stability wasn't tested in HSE06.", "The remaining notes are on the crystal's structure and ground state.", "The gap in r²SCAN is typically 20 to 30% too narrow, by our tests."], "values": {"electronic_permittivity": 2.84, "refractive_index": 1.69, "principal_refractive_indices": [1.666, 1.685, 1.707], "birefringence": 0.041, "reflectance_below_the_gap": 0.065, "electronic_polarisability_Å3_per_formula_unit": 16.4, "electronic_permittivity_tensor": [[2.85, -0.02, 0.04], [-0.02, 2.86, -0.05], [0.04, -0.05, 2.82]], "born_charges_e": [{"site": "Ge1", "mean": 2.63, "tensor": [[2.49, -0.05, -0.07], [0.03, 2.72, -0.19], [0.09, -0.35, 2.69]]}, {"site": "Ge2", "mean": 2.52, "tensor": [[2.57, -0.12, 0.02], [0.18, 2.73, 0.13], [-0.17, 0.15, 2.26]]}, {"site": "Ge3", "mean": 2.7, "tensor": [[2.96, 0.22, 0.28], [-0.12, 2.29, 0.24], [0.06, 0.05, 2.84]]}, {"site": "P", "mean": 3.93, "tensor": [[4.09, -0.09, 0.02], [0.18, 3.97, -0.52], [0.45, 0.03, 3.74]]}, {"site": "O1", "mean": -2.12, "tensor": [[-2.86, -0.36, -0.69], [-0.22, -1.55, -0.36], [-0.63, -0.63, -1.94]]}, {"site": "O2", "mean": -1.85, "tensor": [[-2.69, 0.64, 0.97], [0.35, -1.12, -0.35], [0.84, -0.58, -1.74]]}, {"site": "O3", "mean": -1.87, "tensor": [[-1.94, 0.4, -0.92], [0.62, -1.39, 1.04], [-1.02, 0.69, -2.29]]}, {"site": "O4", "mean": -1.86, "tensor": [[-2.03, -0.92, -0.04], [-1.17, -2.65, -0.01], [-0.34, -0.34, -0.89]]}, {"site": "F1", "mean": -1.2, "tensor": [[-0.72, 0.12, -0.58], [-0.06, -0.84, 0.36], [-0.28, 0.43, -2.05]]}, {"site": "F2", "mean": -1.45, "tensor": [[-0.89, -0.65, 0.33], [-0.58, -2.16, 0.8], [0.55, 1.47, -1.29]]}, {"site": "F3", "mean": -1.43, "tensor": [[-1.0, 0.81, 0.7], [0.8, -1.99, -1.14], [0.45, -0.92, -1.3]]}]}, "structure": {"cell": {"a": 4.625, "b": 6.728, "c": 6.973, "alpha": 113.21, "beta": 104.53, "gamma": 102.87}, "sites": [["Ge", "1a", 0, 0, 0], ["Ge", "1a", 0.0281, 0.4015, 0.6592], ["Ge", "1a", 0.7539, 0.6857, 0.3051], ["P", "1a", 0.4536, -0.0039, 0.6116], ["O", "1a", 0.0987, 0.9638, 0.5747], ["O", "1a", 0.4508, 0.788, 0.4095], ["O", "1a", 0.6089, 0.9953, 0.8337], ["O", "1a", 0.6142, 0.2257, 0.62], ["F", "1a", 0.2047, 0.4433, 0.9397], ["F", "1a", 0.76, 0.8808, 0.1537], ["F", "1a", 0.8916, 0.6817, 0.7885]], "relaxed_in": "r²SCAN", "starting_structure": "a calculated one from the Alexandria database"}, "ground_state": {"method": "r²SCAN", "program": "dft", "energy_above_hull_meV_per_atom": 16, "magnetic_order": "none"}, "run_times": {"this_property": ["HSE06 single point (11 atoms, 16 k-points): 12 s on 16 vCPUs (AMD EPYC).", "HSE06 DFPT permittivity and Born charges with their ground state (11 atoms, 16 k-points, further k-points of its own for the field's response): 39 s on 16 vCPUs (AMD EPYC).", "Together these used 14 vCPU-minutes."]}}